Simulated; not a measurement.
{"material": "amorphous Ge₄₂Si₂₂Te₃₆", "nominal_atomic_percent": {"Ge": 42.0, "Si": 22.0, "Te": 36.0}, "how_its_cells_were_made": "A learned potential (a NEP) cooled 6 melts of about 100 atoms (starting temperature 1200 K) at 0.7 K/ps, under 0.3 GPa, and another, PET-MAD, annealed them. VASP, in r²SCAN+rVV10 without spin, then relaxed each glass's atoms and volume at 0 K. The melts were cooled under a load, which was chosen to bring six trial glasses near their measured densities. So fast a quench leaves more disorder than a real glass has, and the composition may really crystallise or unmix.", "cell": "Number 5 of 6. One cell's values scatter about the glass's.", "atoms_in_the_cell": {"Ge": 42, "Si": 22, "Te": 36}, "structure": {"method": "A learned potential's quench, last relaxed in r²SCAN+rVV10 by our DFT code.", "cubic_cell_side_angstrom": 14.049, "positions_angstrom": {"Ge": [[7.52, 2.7, 3.62], [12.08, 6.89, 10.87], [12.06, 2.38, 8.19], [11.02, 1.77, 12.76], [5.82, 2.1, 7.61], [1.85, 9.98, 7.16], [5.5, 5.67, 1.93], [0.53, 2.18, 7.64], [1.58, 3.86, 0.32], [9.26, 6.33, 3.06], [3.01, 11.24, 5.21], [13.08, 12.58, 6.63], [2.17, 7.73, 1.5], [4.4, 1.69, 13.68], [1.47, 6.27, 7.47], [3.7, 9.35, 8.93], [3.55, 7.68, 13.45], [5.54, 10.99, 5.03], [9.95, 13.45, 12.87], [7.56, 6.62, 12.94], [0.99, 1.48, 13.61], [8.85, 8.43, 4.32], [13.37, 4.0, 1.55], [3.34, 4.38, 2.01], [9.49, 2.81, 7.31], [2.29, 6.18, 3.57], [11.37, 0.3, 6.95], [11.81, 5.31, 0.23], [8.32, 7.45, 6.52], [6.55, 9.11, 3.74], [13.02, 6.62, 8.47], [1.77, 2.22, 9.77], [12.22, 10.36, 12.02], [6.48, 5.79, 7.07], [3.02, 6.46, 11.34], [11.34, 9.52, 5.13], [8.63, 9.24, 10.28], [4.24, 2.61, 9.67], [8.08, 4.38, 13.89], [6.37, 9.35, 1.31], [12.26, 1.53, 10.59], [6.89, 2.25, 13.56]], "Si": [[5.74, 7.33, 0.26], [9.42, 8.07, 13.54], [0.93, 12.76, 10.94], [9.64, 2.94, 4.88], [13.35, 6.45, 12.93], [1.55, 11.64, 12.91], [0.08, 8.12, 0.37], [7.51, 13.1, 2.19], [10.28, 4.02, 13.03], [4.58, 10.83, 0.98], [0.48, 0.95, 11.3], [8.3, 9.52, 7.83], [10.63, 7.08, 1.25], [8.29, 10.04, 0.09], [7.7, 4.7, 2.21], [0.3, 9.65, 12.72], [13.07, 11.65, 10.22], [10.6, 8.66, 11.57], [10.69, 5.01, 4.5], [1.02, 13.94, 6.96], [1.24, 5.29, 12.46], [13.71, 10.82, 8.11]], "Te": [[4.71, 4.08, 11.84], [2.0, 3.87, 6.28], [12.33, 12.26, 13.76], [6.88, 7.28, 10.49], [3.84, 10.28, 12.64], [2.72, 13.86, 5.13], [12.97, 11.59, 4.28], [10.28, 4.96, 10.71], [1.0, 8.06, 5.51], [5.71, 13.02, 0.4], [4.09, 6.71, 8.16], [2.49, 10.31, 2.5], [1.88, 13.33, 0.75], [6.45, 13.42, 4.46], [11.01, 13.17, 10.16], [2.5, 12.91, 8.89], [5.66, 3.85, 5.44], [5.28, 0.24, 10.53], [12.33, 8.77, 2.04], [8.79, 0.31, 7.61], [5.98, 10.68, 7.68], [13.21, 4.67, 4.08], [1.12, 8.57, 10.54], [4.88, 7.04, 4.17], [4.15, 1.96, 2.37], [7.71, 11.15, 11.88], [8.65, 1.18, 1.38], [10.49, 5.92, 6.97], [7.76, 1.27, 11.29], [7.5, 3.93, 8.76], [9.42, 11.15, 6.25], [9.4, 11.43, 1.94], [0.21, 4.23, 10.41], [11.17, 0.96, 4.38], [11.95, 9.07, 7.84], [12.65, 1.5, 0.83]]}}, "density": {"method": "The volume that VASP's r²SCAN+rVV10 gave after the learned potential's quench.", "known_error": "It was about 4% under the measured density in 32 chalcogenide glasses and films.", "g_per_cm3": 4.95}, "thermal_conductivity": {"method": "Calculated by the harmonic theory of Allen and Feldman, in r²SCAN+rVV10 without spin, by our plane-wave PAW DFT code. That relaxed the cell's atoms again at its volume, to 0.003 eV/Å, and found its force constants by perturbation theory, at 300 eV and Γ. They were interpolated to 4×4×4 wavevectors. The long-ranged forces of the Born charges are left out in this cell, where the filled and empty levels at that k-point, which may be a defect's, lie within 0.5 eV, and the levels there are smeared by 0.05 eV. A mode's diffusivity sums its couplings to the others by the heat flux, and we gave that sum's delta function a Gaussian's standard deviation of 0.44 meV, which is four spacings of the lower half of the modes. The modes have Bose–Einstein statistics, and the structure is frozen at every temperature. Anharmonicity, the long free paths of sound waves, any electrons' heat and a film's interfaces are left out.", "known_error": "It usually reads low, and it failed its check on changes. For about 35 chalcogenide glasses and films at room temperature, it gave a median of about 0.75 of the measured value, and 0.6 to 1.15 for eight in ten. Most bulk selenides read about 0.7, as did Ge₂Sb₂Te₅, the best-measured film, while one laboratory's films and two Te-rich glasses mostly read high. It followed the changes among bulk Ge–Ga–Se glasses, but among like tellurides it did worse than assuming none. Other temperatures are unchecked, and many such glasses soften or crystallise below 600 K.", "at_300_k_w_per_m_k": 0.188, "along_x_y_and_z_at_300_k_w_per_m_k": [0.199, 0.197, 0.169], "by_temperature_w_per_m_k": {"100 K": 0.167, "150 K": 0.179, "200 K": 0.184, "250 K": 0.187, "300 K": 0.188, "400 K": 0.19, "500 K": 0.19, "600 K": 0.191}}, "run_times": ["r²SCAN+rVV10 relaxation, perturbation theory and Allen–Feldman sums in our DFT code (100 atoms): 695 s on 16 vCPUs (AMD EPYC)."]}